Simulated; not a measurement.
{"formula": "WMoF6", "space_group": "R-3", "property": "magnetic ordering temperature, exchange couplings and magnons", "method": {"name": "r²SCAN+U (U = 3 eV on W and 2.7 eV on Mo) fit to collinear orders' energies, with a classical Monte Carlo", "program": "The DFT code and UppASD 6.0.2", "known_error": "On oxides and fluorides with a U it was mostly too low, and came within a quarter of the measured ordering temperature for 7 of 9 in our first test but only 1 of 11 in a second, where it gave 0.1 to 2 times the measured one, and it was far too high for a ferromagnetic iodide."}, "notes": ["The couplings are from the energies of collinear orders, with the relaxed crystal held. 15 runs were made, in cells of up to 32 atoms. The k-meshes have 24 to 98 points.", "The Curie–Weiss temperature is much rougher than an ordering temperature, and can have the wrong sign where couplings compete.", "A coupling's neighbours are the number of such pairs that an atom of its first site has, on average.", "With the same couplings, quantum spins S would have mean-field and Curie–Weiss temperatures (S + 1)/S times as large as these classical ones.", "With a U the couplings and magnons may still be too strong. Classical spins order too low, which can hide that in the temperature.", "The values leave out spin–orbit coupling.", "The remaining notes are on the crystal's structure and ground state.", "The gap in r²SCAN+U may be too narrow, but a U on Mo or W can also open a gap in a crystal that is really a metal.", "The magnetic orders were compared without spin–orbit coupling, which is strong on W, and can change which is lowest.", "r²SCAN+U can choose the wrong magnetic order, or give one to a crystal that really has none."], "structure": {"cell": {"a": 5.159, "c": 14.804}, "sites": [["W", "3a", 0, 0, 0], ["Mo", "3b", 0, 0, 0.5], ["F", "18f", -0.0006, 0.3571, 0.2493]], "relaxed_in": "r²SCAN+U (U = 3 eV on W and 2.7 eV on Mo)", "starting_structure": "a calculated one from the Alexandria database"}, "values": {"curie_temperature_K": 43, "mean_field_temperature_K": 60, "curie_weiss_temperature_K": -57, "model_keeps_the_order": true, "magnon_bandwidth_meV": 11, "mean_spins_with_what_they_induce_μB": {"W": 3.0, "Mo": 3.0}, "chief_couplings": [{"pair": "W–Mo", "distance_Å": 3.87, "neighbours": 6, "spins": "opposed", "J_meV": -2.5}, {"pair": "W–W", "distance_Å": 5.76, "neighbours": 6, "spins": "parallel", "J_meV": 0.06}, {"pair": "Mo–Mo", "distance_Å": 5.76, "neighbours": 6, "spins": "parallel", "J_meV": 0.07}]}, "ground_state": {"method": "r²SCAN+U", "program": "dft", "energy_above_hull_meV_per_atom": 0, "magnetic_order": "ferrimagnetic"}, "notes_on_the_results": {"notes": ["They are fitted to E = −Σ J e·e over pairs of unit vectors, so a positive J favours parallel spins. There are 7 couplings, out to 7.4 Å, which take in those of longer bonds. Of the couplings, 4 are too small to tell from none, and taken as none. The fit misses the energies by 0.06 meV per spin, where those energies span 15 meV per spin.", "All of one atom's couplings add up to: W +15.4, Mo +15.4 meV. In such a sum each counts as positive where it favours this order. In the model, parallel spins lie 15 meV per spin above this order, with the structure held.", "In the model this order is stable against every small turn, so no spiral, canting or other order lies lower.", "The magnons are from linear spin-wave theory without anisotropy, and long waves travel at 3.9 km/s in the fastest direction and 3.2 in the slowest."]}, "run_times": {"this_property": ["r²SCAN+U single point, 5 runs (spin-polarised): from 7 s (8 atoms, 98 k-points) to 10 s (16 atoms, 49 k-points) on 4 vCPUs (AMD EPYC), summing to 43 s.", "r²SCAN+U single point, 10 runs (spin-polarised): from 6 s (16 atoms, 48 k-points) to 14 s (32 atoms, 24 k-points) on 16 vCPUs (AMD EPYC), summing to 1.7 min.", "UppASD, classical Heisenberg Monte Carlo temperature scan with the model's ground state and spin waves (2 spins and 12 couplings per cell, supercells of some thousands of spins): 15 s on 16 vCPUs (Intel Xeon).", "Together these used 34 vCPU-minutes."]}}